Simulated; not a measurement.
{"formula": "PbCl2", "space_group": "Pnma", "property": "the band gap in LAK, TASK, mTASK or HLE17, semilocal stand-ins for a hybrid", "method": {"name": "a meta-GGA made for gaps, starting from the crystal as relaxed in r²SCAN+rVV10", "program": "VASP 6.6.1", "settings": {"functional": "HLE17"}, "run_in": "HLE17", "in_general": "Each meta-GGA is self-consistent on the ground state's structure and magnetic order, without spin–orbit coupling. In our tests against measured gaps, mean errors for s–p semiconductors and wide-gap insulators were: TASK +0.1 and −0.5 eV, mTASK +0.4 and +0.5, LAK −0.2 and −2.4, HLE17 −0.3 and −1.7, and r²SCAN −0.6 and −2.5. All were low for oxides with empty d shells, and TASK averaged −0.7 in oxides and fluorides. VASP gives the levels, and our own scripts find the band edges. Any check in GPAW calls Libxc through a wrapper of our own for LAK and HLE17, and makes some of its PAW files afresh.", "caveats": ["HLE17's authors scaled its exchange and correlation empirically, partly to match semiconductors' measured band gaps, and this crystal may have been among those used."]}, "values": {"band_gap_in_HLE17_in_eV": 4.76, "excess_of_the_least_direct_gap_over_the_band_gap_in_HLE17_in_eV": 0.1}, "structure": {"cell": {"a": 7.565, "b": 4.52, "c": 9.05}, "sites": [["Pb", "4c", 0.2382, 0.25, 0.0966], ["Cl", "4c", 0.0208, 0.25, 0.8382], ["Cl", "4c", 0.1422, 0.25, 0.4247]], "relaxed_in": "r²SCAN+rVV10", "starting_structure": "a measured one from the Crystallography Open Database"}, "notes_on_the_results": {"notes": ["Band gap in HLE17, by VASP, on the structure that r²SCAN+rVV10 gave: 4.76 eV, indirect, from the zone-boundary point k = (0, 0.5, 0) to a point near k = (0.38, 0.27, 0.02). The least direct gap is 4.86 eV, at a point near k = (0.33, 0.32, 0). Here k is in the reciprocal axes of the conventional cell.", "Band gap in r²SCAN+rVV10 itself, by our DFT code in the ground state: 4.25 eV, indirect, from the zone-boundary point k = (0, 0.5, 0) to a point near k = (0.36, 0.26, 0.02)."]}, "run_times": {"this_calculation": ["VASP, HLE17 ground state and band-edge search (12 atoms, 45 k-points): 12 min on 16 vCPUs (AMD EPYC)."]}}